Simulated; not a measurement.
{"material": "amorphous Ta₅₂Al₄₈ oxide", "nominal_atomic_percent": {"Al": 15.89, "O": 66.89, "Ta": 17.22}, "how_its_cells_were_made": "The learned potential PET-MAD-S 1.6 cooled 6 melts of about 103 atoms (starting temperature 3900 to 4500 K) at 87 to 99 K/ps, with its pressure corrected to DFT's, to 45% of their starting temperature, and then to 300 K in a few ps. VASP, in r²SCAN+rVV10 without spin, then relaxed each glass's atoms and volume at 0 K. Springs kept the hot anions from pairing. So fast a quench leaves more disorder than a real glass has, and the composition may really crystallise or unmix.", "cell": "Number 2 of 6. One cell's values scatter about the glass's.", "atoms_in_the_cell": {"Al": 17, "O": 68, "Ta": 17}, "structure": {"method": "A learned potential's quench, last relaxed in r²SCAN+rVV10 by our DFT code.", "cubic_cell_side_angstrom": 10.773, "positions_angstrom": {"Al": [[3.61, 4.0, 4.43], [7.46, 1.74, 0.91], [6.56, 6.29, 0.77], [1.57, 0.87, 6.5], [8.3, 7.3, 4.28], [10.69, 9.78, 8.5], [1.03, 5.75, 1.67], [5.95, 3.07, 6.33], [4.57, 8.67, 0.79], [5.51, 8.35, 8.39], [9.41, 10.77, 10.75], [7.79, 4.64, 2.44], [10.28, 4.91, 7.55], [0.06, 2.72, 0.73], [7.25, 10.47, 9.0], [9.67, 5.71, 10.74], [8.73, 4.39, 5.28]], "O": [[1.98, 4.11, 4.98], [0.63, 6.46, 6.76], [9.4, 1.72, 0.46], [3.41, 10.6, 3.76], [5.76, 6.31, 5.07], [7.5, 0.02, 0.01], [3.18, 0.05, 9.51], [10.51, 6.92, 1.1], [4.09, 5.09, 8.29], [8.2, 5.45, 0.89], [5.15, 1.57, 6.52], [2.37, 2.0, 7.62], [0.63, 4.94, 3.16], [0.06, 4.49, 0.56], [1.78, 8.47, 5.35], [1.03, 4.27, 8.43], [6.83, 7.74, 3.13], [6.02, 1.09, 4.06], [3.66, 5.38, 3.38], [7.2, 7.94, 0.54], [8.03, 7.88, 5.91], [6.23, 6.75, 7.72], [2.36, 6.76, 8.98], [9.79, 8.34, 7.99], [9.38, 9.36, 1.11], [4.83, 6.99, 1.26], [5.55, 9.79, 1.76], [5.72, 1.64, 1.4], [2.94, 6.27, 5.85], [4.59, 8.03, 9.88], [7.28, 3.24, 5.24], [6.96, 2.92, 10.38], [7.37, 1.2, 8.0], [9.43, 2.91, 4.26], [7.79, 2.91, 2.37], [10.22, 7.16, 4.2], [4.34, 2.31, 9.0], [9.59, 3.07, 7.38], [8.82, 8.83, 3.35], [0.87, 9.74, 2.73], [1.35, 2.16, 10.34], [1.5, 9.13, 8.14], [3.02, 1.07, 1.41], [5.73, 5.51, 10.2], [2.99, 10.62, 6.59], [0.08, 0.36, 7.29], [8.61, 0.78, 5.51], [4.06, 8.09, 3.5], [6.16, 5.24, 2.24], [10.56, 4.64, 5.48], [9.15, 10.69, 8.92], [1.08, 1.55, 5.01], [4.64, 4.15, 5.83], [7.3, 8.69, 8.64], [0.38, 10.33, 10.29], [9.49, 5.86, 9.01], [3.56, 4.13, 10.4], [8.68, 5.48, 6.74], [8.29, 5.48, 3.91], [6.4, 3.9, 7.8], [2.43, 6.1, 0.74], [4.12, 7.89, 7.24], [5.46, 10.19, 8.4], [0.65, 2.4, 2.34], [3.89, 2.63, 3.47], [7.99, 0.39, 2.48], [2.89, 9.16, 1.03], [1.5, 7.24, 3.0]], "Ta": [[2.18, 10.72, 0.21], [1.1, 6.04, 4.83], [4.53, 1.12, 2.69], [4.15, 0.69, 7.77], [2.34, 3.21, 9.12], [7.8, 1.6, 3.95], [8.33, 7.27, 7.61], [7.43, 9.23, 1.87], [9.08, 1.31, 7.27], [4.75, 5.99, 6.7], [3.69, 6.14, 10.2], [5.1, 6.54, 3.3], [2.46, 9.03, 3.7], [5.61, 3.71, 9.46], [10.46, 8.3, 2.51], [2.12, 7.66, 7.32], [0.52, 3.06, 4.07]]}}, "density": {"method": "The volume that VASP's r²SCAN+rVV10 gave after the learned potential's quench.", "known_error": "It was 4% from the measured density (root mean square) in 45 oxide glasses and dense films.", "g_per_cm3": 6.14}, "thermal_conductivity": {"method": "Calculated by the harmonic theory of Allen and Feldman, in r²SCAN+rVV10 without spin, by our plane-wave PAW DFT code. That relaxed the cell's atoms again at its volume, to 0.003 eV/Å, and found its force constants by perturbation theory, at 500 eV and Γ. They were interpolated to 4×4×4 wavevectors, with the long-ranged forces of the Born charges. A mode's diffusivity sums its couplings to the others by the heat flux, and we gave that sum's delta function a Gaussian's standard deviation of 1.3 meV, which is four spacings of the lower half of the modes. The modes have Bose–Einstein statistics, and the structure is frozen at every temperature. Anharmonicity, the long free paths of sound waves, any electrons' heat and a film's interfaces are left out.", "known_error": "It usually reads low, and it failed its check on films. For about 55 bulk oxide glasses at room temperature, it gave a median 0.8 of the measured value, and 0.65 to 1.1 for eight in ten. About a quarter of those were measured as diffusivities, which we multiplied by our own heat capacities. For 19 oxide and nitride films the median was 0.8 too, but that range was 0.5 to 1.6, and it predicted the changes between one laboratory's films no better than assuming none. In–Zn and In–Ga–Zn oxides read 0.45 to 0.75, and no oxide of Hf or Zr could be checked. Other temperatures are nearly unchecked, and the cold values can be much lower still, as Si₃N₄'s was at 100 K.", "at_300_k_w_per_m_k": 0.806, "along_x_y_and_z_at_300_k_w_per_m_k": [0.852, 0.75, 0.817], "by_temperature_w_per_m_k": {"100 K": 0.357, "150 K": 0.521, "200 K": 0.645, "250 K": 0.738, "300 K": 0.806, "400 K": 0.896, "500 K": 0.948, "600 K": 0.981}}, "dielectric_response": {"method": "Perturbation theory in r²SCAN+rVV10 by our DFT code, on a shifted 2×2×2 mesh, with the ions' part from the harmonic modes at Γ. One soft mode can dominate that part in a cell.", "known_error": "These weren't themselves checked against measurements. In 356 oxide cells both constants were a median 2% above those of a method in VASP, whose static constant erred by about 25% against measured oxides. That one was 1.6 to 1.8 times too high for five of nine films with much La or Zr, and only 0.4 to 0.6 of the four highest measured constants, those of Nb₂O₅, SrTa₂O₆, LaLuO₃ and a bismuth borate.", "electronic_dielectric_constant": 3.67, "static_dielectric_constant": 13.0, "mean_born_charges_e": {"Al": 3.12, "O": -2.15, "Ta": 5.48}}, "run_times": ["r²SCAN+rVV10 relaxation, perturbation theory with a field and Allen–Feldman sums in our DFT code (102 atoms): 510 s on 16 vCPUs (AMD EPYC)."]}